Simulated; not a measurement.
{"formula": "Co2ZnC", "space_group": "R-3m", "property": "Bader charges", "method": {"name": "r²SCAN, with Bader's analysis of the density", "program": "our DFT code", "known_error": "In our tests on over 100 crystals, our DFT code's and VASP's mean charges of an element differed by 0.01 e in the median, and by about 0.3 e at most, in perchlorates, where our DFT code's match a calculation with all the electrons."}, "notes": ["A Bader charge is not an oxidation state: in a salt it's usually smaller, and in an alloy it also counts how the atoms share the space.", "Our own script averages the atoms' charges, and gives any maximum of the density on a bond between two like atoms of a non-metal or metalloid to those atoms.", "Electrons between the atoms, as in an electride, count as an atom's unless the density has a maximum there.", "The remaining notes are on the crystal's structure and ground state.", "r²SCAN puts the magnetic metals Cr, Fe and Co too low in energy beside many of their compounds, so one that has been made can seem unstable, most of all where that element is among its competing phases."], "values": {"mean_charges_e": {"Co": 0.4, "Zn": 0.12, "C": -0.92}, "mean_basin_volumes_Å3": {"Co": 9.8, "Zn": 13.4, "C": 7.6}}, "structure": {"cell": {"a": 2.804, "c": 17.908}, "sites": [["Co", "6c", 0, 0, 0.2207], ["Zn", "3a", 0, 0, 0], ["C", "3b", 0, 0, 0.5]], "relaxed_in": "r²SCAN", "starting_structure": "a calculated one from the Alexandria database"}, "ground_state": {"method": "r²SCAN", "program": "our DFT code", "energy_above_hull_meV_per_atom": 194, "magnetic_order": "none"}, "run_times": {"this_property": ["Our DFT code, r²SCAN single point with Bader charges (4 atoms, 6,272 k-points): 15 s on 4 vCPUs (AMD EPYC)."]}}